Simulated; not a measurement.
{"formula": "Ni4PtIn", "space_group": "F-43m", "property": "magnetic moments under pressure", "method": {"name": "r²SCAN, from cells of slightly less and more volume with the shape and atoms relaxed, at 0 K", "program": "dft", "known_error": "In our tests of r²SCAN on three strongly magnetic metals, the net moment's fall with pressure was within 12% of the measured one in two of them, but three times too small in YFe₂, and in 29 crystals whose d ln m/d ln V was 1 or more, another meta-GGA found no magnetic order in half, and typically differed by a factor of two in the rest."}, "notes": ["The values leave out spin–orbit coupling."], "caution": "The crystal's structure or ground state is in some doubt; see the notes after the results.", "values": {"log_moment_slope_with_log_volume": 1.56, "hydrostatic_bulk_modulus_GPa": 196}, "structure": {"cell": {"a": 6.725}, "sites": [["Ni", "16e", 0.6258, 0.6258, 0.6258], ["Pt", "4a", 0, 0, 0], ["In", "4c", 0.25, 0.25, 0.25]], "relaxed_in": "r²SCAN", "starting_structure": "a calculated one from the Alexandria database"}, "ground_state": {"method": "r²SCAN", "program": "dft", "energy_above_hull_meV_per_atom": 135, "magnetic_order": "ferromagnetic"}, "notes_on_the_results": {"notes": ["With 2% less and more volume (steps of 0.02 in ln V), and the shape and atoms relaxed, in the same magnetic order, the pressure changes by +4.13 and −3.73 GPa, which is a bulk modulus of 196 GPa.", "The integral of the spin density's size, which is 0.35 μB per atom, changes by −3.05% when squeezed and by +3.18% when stretched, so d ln m/d ln V is 1.56. The net moment changes by −0.049 and +0.052 μB per formula unit.", "The remaining notes are on the crystal's structure and ground state.", "DFT often gives a metal weak moments that the real one lacks, so this one's may not be real."]}, "run_times": {"this_property": ["r²SCAN relaxation in a fixed cell, 3 runs (6 atoms, 11×11×11 k-mesh, spin-polarised): from 15 s (2 steps) to 19 s (3 steps) on 16 vCPUs (Intel Xeon), summing to 51 s."]}}